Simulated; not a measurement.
{"formula": "Mn2CoIn", "space_group": "Imm2", "property": "plasma frequency and Fermi velocity", "method": {"name": "r²SCAN", "program": "The DFT code and BoltzTraP2 26.3.1", "known_error": "In our tests on 28 metals, its plasma frequencies missed the measured ones by 13% in the median and were mostly too high, most of all in the magnets Fe and FeSn, at 1.7 and 2.6 times the measured."}, "notes": ["BoltzTraP2 interpolated the bands from 294 irreducible k-points. The sums over the Fermi surface are at 300 K, without spin–orbit coupling. The plasma frequency is Drude's, unscreened. All electrons are taken to have one mean free path λ, which isn't calculated. Correlations that make electrons heavier are left out.", "These are the figures of the magnetic order that is given, and can change much with that order.", "The remaining notes are on the crystal's structure and ground state.", "r²SCAN puts the magnetic metals Cr, Fe and Co too low in energy beside many of their compounds, so one that has been made can seem unstable, most of all where that element is among its competing phases.", "r²SCAN can give a metal moments that are too large, or that the real one lacks, and can choose the wrong order.", "r²SCAN's large moments on Mn made several metals' volumes over 5% too large in our tests."], "caution": "The crystal's structure or ground state is in some doubt; see the notes after the results.", "structure": {"cell": {"a": 3.29, "b": 4.349, "c": 8.462}, "sites": [["Mn", "2a", 0, 0, 0], ["Mn", "2b", 0, 0.5, 0.2471], ["Co", "2a", 0, 0, 0.5163], ["In", "2b", 0, 0.5, 0.7646]], "relaxed_in": "r²SCAN", "starting_structure": "a calculated one from the Materials Project"}, "values": {"plasma_frequency_eV": 2.57, "rms_fermi_velocity_1e5_m_per_s": 3.38, "resistivity_times_mean_free_path_1e-16_ohm_m2": 27.6, "lowest_plasma_frequency_eV": 1.38, "highest_plasma_frequency_eV": 3.52, "resistivity_times_mean_free_path_along_best_axis_1e-16_ohm_m2": 15.9, "resistivity_times_mean_free_path_along_worst_axis_1e-16_ohm_m2": 73.4}, "ground_state": {"method": "r²SCAN", "program": "dft", "energy_above_hull_meV_per_atom": 124, "magnetic_order": "antiferromagnetic"}, "notes_on_the_results": {"notes": ["The plasma frequency is 3.52 eV along b, 2.36 along a and 1.38 along c, with a root mean square of 2.57.", "The resistivity times λ is 15.9 × 10⁻¹⁶ Ω m² along b, 30.9 along a and 73.4 along c, with a harmonic mean of 27.6.", "The remaining notes are on the crystal's structure and ground state.", "The crystal's relaxation began in space group F-43m with 4 atoms in the primitive cell, and didn't keep that symmetry.", "Against the structure on which the magnetic orders were first compared, the lowest one's relaxation strains the crystal by up to 35.1% and shifts atoms by up to 0.07 Å."]}, "run_times": {"this_property": ["r²SCAN single point with band energies, 3 runs (8 atoms, 704 k-points, spin-polarised): from 16 s (bands at 120 k-points) to 31 s (bands at 320 k-points) on 16 vCPUs (AMD EPYC), summing to 75 s.", "BoltzTraP2, band interpolation and Boltzmann transport, 2 runs (8 atoms, 8 bands): 4 s (120 irreducible k-points) and 4 s (294 irreducible k-points) on 4 vCPUs (Intel Xeon).", "Together these used 21 vCPU-minutes."]}}